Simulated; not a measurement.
{"formula": "Ac2NBr3", "space_group": "Ibam", "property": "spin–orbit splittings at the band edges", "method": {"name": "r²SCAN with spin–orbit coupling", "program": "dft", "known_error": "In our tests on 11 semiconductors with no atom heavier than tellurium, r²SCAN's split-off energies were typically 5% under the measured ones (in Carrier and Wei, arXiv:cond-mat/0403409), while its gaps are usually too narrow, and its spin splittings have had only one test against measurement (Sakano et al., arXiv:1205.3005)."}, "notes": ["The bands, and so the gap, were made self-consistent with spin–orbit coupling, with no atom moved.", "The crystal has an inversion, which with time reversal keeps every level twofold, so no band's spins are split.", "The remaining notes are on the crystal's structure and ground state.", "The gap of a halide in r²SCAN+rVV10 is typically 25 to 35% too narrow, by our tests."], "caution": "The crystal's structure or ground state is in some doubt; see the notes after the results.", "structure": {"cell": {"a": 7.407, "b": 14.702, "c": 6.514}, "sites": [["Ac", "8j", 0.1712, 0.0915, 0], ["N", "4a", 0, 0, 0.25], ["Br", "4b", 0.5, 0, 0.25], ["Br", "8j", 0.2017, 0.807, 0]], "relaxed_in": "r²SCAN+rVV10", "starting_structure": "a guess, made by putting other elements into another crystal's structure, and relaxing or resizing it with learned potentials"}, "values": {"r²SCAN_gap_without_the_coupling_eV": 3.61, "r²SCAN_gap_with_the_coupling_eV": 3.56, "valence_top_at": "Γ", "conduction_bottom_at": "Γ", "valence_spin_splitting_meV": 0, "valence_spin_splitting_coefficient_α_eV_Å": 0, "conduction_spin_splitting_meV": 0, "conduction_spin_splitting_coefficient_α_eV_Å": 0}, "ground_state": {"method": "r²SCAN+rVV10", "program": "dft", "energy_above_hull_meV_per_atom": 0, "magnetic_order": "none"}, "notes_on_the_results": {"notes": ["Without the coupling, neither edge is a threefold level that lies clear of the other bands, so no split-off energy is given.", "The remaining notes are on the crystal's structure and ground state.", "Learned potentials relaxed some other structures of this formula and put them higher, and DFT didn't calculate them, so one may still be lower."]}, "run_times": {"this_property": ["r²SCAN single point, 2 runs (12 atoms): 12 s (32 k-points) and 19 s (120 k-points) on 4 vCPUs (AMD EPYC).", "r²SCAN single point with band energies (12 atoms, 32 k-points, bands at 60 k-points): 12 s on 16 vCPUs (AMD EPYC).", "r²SCAN single point with band energies (12 atoms, 32 k-points, bands at 4 k-points): 10 s on 4 vCPUs (AMD EPYC).", "r²SCAN+SOC single point with band energies (12 atoms, 32 k-points, with a search for the band edges over many further k-points): 1.9 min on 16 vCPUs (AMD EPYC).", "Together these used 37 vCPU-minutes."]}}